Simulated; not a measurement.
{"formula": "HoCu4Cd", "space_group": "F-43m", "property": "orbital make-up of the electronic states", "method": {"name": "r²SCAN, with Löwdin's projections of the states", "program": "our DFT code", "known_error": "In our tests on 61 crystals, our DFT code and VASP agreed within 0.05 eV on a centre and 1 point on a share nine times in ten, but another choice of orbitals often changes a share by 10 to 60% of itself, and typically moves a centre by 0.1 eV, or by 0.3 for an early metal's d and 0.7 for a metal's p."}, "notes": ["Our DFT code projects the states on free atoms' orbitals, made orthogonal by Löwdin's method, and our own script averages over energy, so counts and shares are approximate.", "A shell's centre is the mean energy of the middle 80% of its filled states, over all its element's atoms, and its marks are the means around their 10% and 90% points. Its count includes its share of the bonds, so a formally empty shell has one too.", "In our tests against measurement (in arXiv:1505.05245 and arXiv:2007.11150), r²SCAN put the d states of Zn and Cd 1.6 to 3.2 eV too high.", "Energies are from the Fermi level, and states are counted down to −12 eV, or −17 for Ho 5d and Cd 4d. A shell may have gaps between its marks, so its centre is a mean and needn't be a level. Weight in a distant band can pull a mark far out, and the centre too.", "Densities of states are of both spins, and are converged to about 5%, except beside narrow peaks and in dips. Those at the Fermi level are averaged over about 0.1 eV, so beside a steep edge they take in its tail.", "The d shell of Ho is wide enough to take in part of the neighbours' states, so its weight in the filled states and at the Fermi level can be too high.", "The remaining notes are on the crystal's structure and ground state.", "Ho is calculated as trivalent, with its 4f electrons held in the core, so their moment and levels are left out. Its PAW file is pslibrary's, regenerated with an added f projector that was set by agreement with VASP."], "caution": "Some of these results are doubtful; see the notes after them.", "structure": {"cell": {"a": 7.122}, "sites": [["Ho", "4a", 0, 0, 0], ["Cu", "16e", 0.6242, 0.6242, 0.6242], ["Cd", "4c", 0.25, 0.25, 0.25]], "relaxed_in": "r²SCAN", "starting_structure": "a measured one from the Crystallography Open Database"}, "values": {"filled_shells": {"Ho 5d": {"electrons_per_atom": 2.7, "centre_eV": -2.74, "lower_mark_eV": -5.8, "upper_mark_eV": -0.4}, "Cu 3d": {"electrons_per_atom": 9.8, "centre_eV": -3.12, "lower_mark_eV": -4.2, "upper_mark_eV": -2.1}, "Cd 4d": {"electrons_per_atom": 9.9, "centre_eV": -9.19, "lower_mark_eV": -9.3, "upper_mark_eV": -9.1}}, "states_at_the_fermi_level_per_eV_per_atom": 0.43, "mean_states_per_eV_per_atom_in_ranges_from_the_fermi_level": {"−1.5 to 0 eV": 0.4, "−0.3 to 0 eV": 0.47, "0 to 0.3 eV": 0.43, "0 to 1.5 eV": 0.24}, "shares_at_the_fermi_level_percent": {"Ho 5d": 27, "Cu 3d": 17, "the rest": 56}, "states_at_the_fermi_level_per_eV_per_atom_of_its_element": {"Ho 5d": 0.69, "Cu 3d": 0.11, "Cd 4d": 0.007}}, "ground_state": {"method": "r²SCAN", "program": "our DFT code", "energy_above_hull_meV_per_atom": 0, "magnetic_order_without_4f_moments": "none"}, "notes_on_the_results": {"notes": ["Within 1.5 eV of the Fermi level the density of states, per eV and atom and averaged over about 0.1 eV, is highest (0.58) at −0.60 eV. It stays above half of that from −1.03 to +0.28 eV. Within 1.5 eV of the Fermi level it is lowest (0.044) at +0.75 eV.", "The rest of the states lies in shells that aren't named, such as most elements' outer s, or in no orbital, as between the atoms. At the Fermi level it is so large that the named shells are a poor description. Most metals' empty p shells aren't projected on, so their neighbours' counts and shares take in part of that weight."]}, "run_times": {"this_property": ["Our DFT code, r²SCAN single point with density of states (6 atoms, 9×9×9 k-mesh, 16×16×16 k-mesh for the density of states): 32 s on 4 vCPUs (AMD EPYC)."]}}